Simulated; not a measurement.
{"formula": "Y2VO5", "space_group": "C2/c", "property": "shifts of the vibrations at Γ with pressure", "method": {"name": "harmonic modes at Γ, from force constants by displacements in r²SCAN+U, in cells with 2% less and more volume, with the shape and atoms relaxed, in the same magnetic order", "program": "The DFT code, with our own scripts for the modes and their slopes", "known_error": "We haven't tested a magnet's slopes against measurement, but in 14 insulators without moments, half of 62 measured slopes, all under 10 cm⁻¹ per GPa, were met within 0.4."}, "notes": ["A Grüneisen parameter is −d ln ν/d ln V, and a slope is that times the frequency over the bulk modulus, both at zero pressure and 0 K.", "In our tests, two codes' Grüneisen parameters differed by up to 0.15 for lines above 170 cm⁻¹, and mostly by up to 0.4 for those from 90 to 150, and none under 90 was compared. For a line near 90 cm⁻¹ that pressure softens fast, they were −5.9 and −4.4.", "Polar modes are taken at their transverse frequencies.", "The cell's angles change too, so the axes' changes needn't add up to the volume's.", "The remaining notes are on the crystal's structure and ground state.", "r²SCAN+U can choose the wrong magnetic order, or give one to a crystal that really has none.", "A U can give moments to a compound with one d electron that really has none, as it does the metal SrVO₃, and VO₂, whose ions really pair."], "caution": "Some of these results are doubtful; see the notes after them.", "values": {"highest_mode_slope_cm-1_per_GPa": 5.4, "highest_mode_gruneisen_parameter": 0.62, "least_gruneisen_parameter_of_modes_from_50_cm-1": null, "modes": [{"frequency_cm-1": 60, "symmetry": "Bu", "allowed_in": "infrared", "gruneisen_parameter": -3.5, "slope_cm-1_per_GPa": -2.2, "kinetic_energy_and_motion": "Y 62%, O 29%"}, {"frequency_cm-1": 74, "symmetry": "Bg", "allowed_in": "Raman", "gruneisen_parameter": null, "slope_cm-1_per_GPa": null, "kinetic_energy_and_motion": "Y 65%, O 23%"}, {"frequency_cm-1": 90, "symmetry": "Au", "allowed_in": "infrared", "gruneisen_parameter": -3.4, "slope_cm-1_per_GPa": -3.2, "kinetic_energy_and_motion": "Y 69%, V 16%, O 15%"}, {"frequency_cm-1": 98, "symmetry": "Bu", "allowed_in": "infrared", "gruneisen_parameter": 1.0, "slope_cm-1_per_GPa": 1.0, "kinetic_energy_and_motion": "Y 71%, O 25%"}, {"frequency_cm-1": 102, "symmetry": "Ag", "allowed_in": "Raman", "gruneisen_parameter": 2.5, "slope_cm-1_per_GPa": 2.7, "kinetic_energy_and_motion": "Y 71%, O 19%"}, {"frequency_cm-1": 104, "symmetry": "Bg", "allowed_in": "Raman", "gruneisen_parameter": 0.6, "slope_cm-1_per_GPa": 0.7, "kinetic_energy_and_motion": "Y 46%, O 36%, V 18%"}, {"frequency_cm-1": 110, "symmetry": "Au", "allowed_in": "infrared", "gruneisen_parameter": null, "slope_cm-1_per_GPa": null, "kinetic_energy_and_motion": "Y 62%, O 35%"}, {"frequency_cm-1": 113, "symmetry": "Ag", "allowed_in": "Raman", "gruneisen_parameter": 0.1, "slope_cm-1_per_GPa": 0.1, "kinetic_energy_and_motion": "O 35%, V 35%, Y 30%; shifts VO₄ groups"}, {"frequency_cm-1": 124, "symmetry": "Bg", "allowed_in": "Raman", "gruneisen_parameter": -0.6, "slope_cm-1_per_GPa": -0.8, "kinetic_energy_and_motion": "Y 45%, O 33%, V 22%"}, {"frequency_cm-1": 135, "symmetry": "Ag", "allowed_in": "Raman", "gruneisen_parameter": 2.0, "slope_cm-1_per_GPa": 2.9, "kinetic_energy_and_motion": "Y 64%, O 28%"}, {"frequency_cm-1": 136, "symmetry": "Bu", "allowed_in": "infrared", "gruneisen_parameter": -1.3, "slope_cm-1_per_GPa": -1.9, "kinetic_energy_and_motion": "O 52%, Y 41%"}, {"frequency_cm-1": 139, "symmetry": "Au", "allowed_in": "infrared", "gruneisen_parameter": -0.6, "slope_cm-1_per_GPa": -0.9, "kinetic_energy_and_motion": "Y 43%, V 29%, O 28%"}, {"frequency_cm-1": 146, "symmetry": "Bg", "allowed_in": "Raman", "gruneisen_parameter": -0.5, "slope_cm-1_per_GPa": -0.7, "kinetic_energy_and_motion": "Y 58%, O 36%"}, {"frequency_cm-1": 146, "symmetry": "Bu", "allowed_in": "infrared", "gruneisen_parameter": 0.6, "slope_cm-1_per_GPa": 1.0, "kinetic_energy_and_motion": "O 48%, Y 28%, V 23%"}, {"frequency_cm-1": 148, "symmetry": "Ag", "allowed_in": "Raman", "gruneisen_parameter": 0.0, "slope_cm-1_per_GPa": 0.1, "kinetic_energy_and_motion": "Y 55%, O 25%, V 20%"}, {"frequency_cm-1": 151, "symmetry": "Au", "allowed_in": "infrared", "gruneisen_parameter": 1.0, "slope_cm-1_per_GPa": 1.6, "kinetic_energy_and_motion": "Y 69%, O 21%"}, {"frequency_cm-1": 154, "symmetry": "Bg", "allowed_in": "Raman", "gruneisen_parameter": 2.0, "slope_cm-1_per_GPa": 3.3, "kinetic_energy_and_motion": "Y 87%"}, {"frequency_cm-1": 168, "symmetry": "Bu", "allowed_in": "infrared", "gruneisen_parameter": -0.3, "slope_cm-1_per_GPa": -0.5, "kinetic_energy_and_motion": "O 40%, Y 38%, V 22%"}, {"frequency_cm-1": 173, "symmetry": "Bg", "allowed_in": "Raman", "gruneisen_parameter": 0.64, "slope_cm-1_per_GPa": 1.2, "kinetic_energy_and_motion": "Y 51%, O 25%, V 24%"}, {"frequency_cm-1": 174, "symmetry": "Ag", "allowed_in": "Raman", "gruneisen_parameter": 0.67, "slope_cm-1_per_GPa": 1.2, "kinetic_energy_and_motion": "Y 63%, O 25%"}, {"frequency_cm-1": 176, "symmetry": "Ag", "allowed_in": "Raman", "gruneisen_parameter": 0.92, "slope_cm-1_per_GPa": 1.7, "kinetic_energy_and_motion": "Y 63%, V 19%, O 18%"}, {"frequency_cm-1": 177, "symmetry": "Bg", "allowed_in": "Raman", "gruneisen_parameter": -0.95, "slope_cm-1_per_GPa": -1.8, "kinetic_energy_and_motion": "O 46%, Y 35%, V 18%"}, {"frequency_cm-1": 189, "symmetry": "Au", "allowed_in": "infrared", "gruneisen_parameter": 1.54, "slope_cm-1_per_GPa": 3.1, "kinetic_energy_and_motion": "O 46%, Y 31%, V 23%"}, {"frequency_cm-1": 192, "symmetry": "Au", "allowed_in": "infrared", "gruneisen_parameter": -0.19, "slope_cm-1_per_GPa": -0.4, "kinetic_energy_and_motion": "O 73%, Y 20%"}, {"frequency_cm-1": 197, "symmetry": "Bg", "allowed_in": "Raman", "gruneisen_parameter": 1.23, "slope_cm-1_per_GPa": 2.6, "kinetic_energy_and_motion": "O 51%, Y 43%"}, {"frequency_cm-1": 200, "symmetry": "Ag", "allowed_in": "Raman", "gruneisen_parameter": 1.02, "slope_cm-1_per_GPa": 2.2, "kinetic_energy_and_motion": "O 57%, Y 34%"}, {"frequency_cm-1": 202, "symmetry": "Au", "allowed_in": "infrared", "gruneisen_parameter": 0.22, "slope_cm-1_per_GPa": 0.5, "kinetic_energy_and_motion": "O 63%, Y 32%"}, {"frequency_cm-1": 206, "symmetry": "Bu", "allowed_in": "infrared", "gruneisen_parameter": 1.64, "slope_cm-1_per_GPa": 3.6, "kinetic_energy_and_motion": "Y 63%, O 27%"}, {"frequency_cm-1": 209, "symmetry": "Ag", "allowed_in": "Raman", "gruneisen_parameter": 1.37, "slope_cm-1_per_GPa": 3.1, "kinetic_energy_and_motion": "Y 50%, O 46%"}, {"frequency_cm-1": 224, "symmetry": "Bu", "allowed_in": "infrared", "gruneisen_parameter": 1.45, "slope_cm-1_per_GPa": 3.5, "kinetic_energy_and_motion": "O 52%, Y 27%, V 21%"}, {"frequency_cm-1": 227, "symmetry": "Au", "allowed_in": "infrared", "gruneisen_parameter": 1.86, "slope_cm-1_per_GPa": 4.5, "kinetic_energy_and_motion": "Y 58%, O 34%"}, {"frequency_cm-1": 233, "symmetry": "Ag", "allowed_in": "Raman", "gruneisen_parameter": 2.01, "slope_cm-1_per_GPa": 5.0, "kinetic_energy_and_motion": "O 52%, Y 39%"}, {"frequency_cm-1": 235, "symmetry": "Bg", "allowed_in": "Raman", "gruneisen_parameter": 2.71, "slope_cm-1_per_GPa": 6.8, "kinetic_energy_and_motion": "O 56%, V 25%, Y 19%"}, {"frequency_cm-1": 242, "symmetry": "Bg", "allowed_in": "Raman", "gruneisen_parameter": 1.0, "slope_cm-1_per_GPa": 2.6, "kinetic_energy_and_motion": "Y 53%, O 39%"}, {"frequency_cm-1": 243, "symmetry": "Au", "allowed_in": "infrared", "gruneisen_parameter": 1.47, "slope_cm-1_per_GPa": 3.8, "kinetic_energy_and_motion": "Y 51%, V 27%, O 21%"}, {"frequency_cm-1": 249, "symmetry": "Bu", "allowed_in": "infrared", "gruneisen_parameter": 0.82, "slope_cm-1_per_GPa": 2.2, "kinetic_energy_and_motion": "Y 48%, O 45%; stretches Y–O"}, {"frequency_cm-1": 262, "symmetry": "Bu", "allowed_in": "infrared", "gruneisen_parameter": 1.46, "slope_cm-1_per_GPa": 4.1, "kinetic_energy_and_motion": "O 74%, Y 20%; stretches Y–O"}, {"frequency_cm-1": 265, "symmetry": "Bg", "allowed_in": "Raman", "gruneisen_parameter": 0.64, "slope_cm-1_per_GPa": 1.8, "kinetic_energy_and_motion": "O 44%, Y 35%, V 21%"}, {"frequency_cm-1": 270, "symmetry": "Ag", "allowed_in": "Raman", "gruneisen_parameter": 1.17, "slope_cm-1_per_GPa": 3.4, "kinetic_energy_and_motion": "Y 46%, O 35%, V 18%"}, {"frequency_cm-1": 271, "symmetry": "Bu", "allowed_in": "infrared", "gruneisen_parameter": 1.55, "slope_cm-1_per_GPa": 4.5, "kinetic_energy_and_motion": "O 63%, Y 27%; stretches Y–O"}, {"frequency_cm-1": 277, "symmetry": "Au", "allowed_in": "infrared", "gruneisen_parameter": 1.54, "slope_cm-1_per_GPa": 4.6, "kinetic_energy_and_motion": "O 62%, Y 32%; stretches Y–O"}, {"frequency_cm-1": 278, "symmetry": "Bu", "allowed_in": "infrared", "gruneisen_parameter": 1.27, "slope_cm-1_per_GPa": 3.8, "kinetic_energy_and_motion": "O 70%, Y 19%; stretches Y–O"}, {"frequency_cm-1": 279, "symmetry": "Ag", "allowed_in": "Raman", "gruneisen_parameter": 0.88, "slope_cm-1_per_GPa": 2.6, "kinetic_energy_and_motion": "O 53%, Y 32%, V 15%"}, {"frequency_cm-1": 283, "symmetry": "Bg", "allowed_in": "Raman", "gruneisen_parameter": 0.7, "slope_cm-1_per_GPa": 2.1, "kinetic_energy_and_motion": "O 67%, Y 22%; stretches Y–O"}, {"frequency_cm-1": 284, "symmetry": "Au", "allowed_in": "infrared", "gruneisen_parameter": 0.91, "slope_cm-1_per_GPa": 2.8, "kinetic_energy_and_motion": "O 49%, V 32%, Y 19%"}, {"frequency_cm-1": 287, "symmetry": "Ag", "allowed_in": "Raman", "gruneisen_parameter": 0.93, "slope_cm-1_per_GPa": 2.9, "kinetic_energy_and_motion": "O 59%, V 21%, Y 20%"}, {"frequency_cm-1": 305, "symmetry": "Bg", "allowed_in": "Raman", "gruneisen_parameter": 1.37, "slope_cm-1_per_GPa": 4.5, "kinetic_energy_and_motion": "O 83%; stretches Y–O"}, {"frequency_cm-1": 305, "symmetry": "Au", "allowed_in": "infrared", "gruneisen_parameter": 1.15, "slope_cm-1_per_GPa": 3.8, "kinetic_energy_and_motion": "O 82%; stretches Y–O"}, {"frequency_cm-1": 307, "symmetry": "Ag", "allowed_in": "Raman", "gruneisen_parameter": 1.12, "slope_cm-1_per_GPa": 3.7, "kinetic_energy_and_motion": "O 81%; turns VO₄ groups"}, {"frequency_cm-1": 308, "symmetry": "Bu", "allowed_in": "infrared", "gruneisen_parameter": 1.66, "slope_cm-1_per_GPa": 5.5, "kinetic_energy_and_motion": "O 86%; stretches Y–O"}, {"frequency_cm-1": 327, "symmetry": "Bu", "allowed_in": "infrared", "gruneisen_parameter": 1.2, "slope_cm-1_per_GPa": 4.2, "kinetic_energy_and_motion": "O 74%"}, {"frequency_cm-1": 329, "symmetry": "Bg", "allowed_in": "Raman", "gruneisen_parameter": 1.41, "slope_cm-1_per_GPa": 5.0, "kinetic_energy_and_motion": "O 93%; stretches Y–O"}, {"frequency_cm-1": 331, "symmetry": "Au", "allowed_in": "infrared", "gruneisen_parameter": 1.29, "slope_cm-1_per_GPa": 4.6, "kinetic_energy_and_motion": "O 90%; stretches Y–O"}, {"frequency_cm-1": 334, "symmetry": "Ag", "allowed_in": "Raman", "gruneisen_parameter": 0.9, "slope_cm-1_per_GPa": 3.2, "kinetic_energy_and_motion": "O 90%; bends VO₄ groups"}, {"frequency_cm-1": 341, "symmetry": "Au", "allowed_in": "infrared", "gruneisen_parameter": 1.06, "slope_cm-1_per_GPa": 3.9, "kinetic_energy_and_motion": "O 84%; stretches Y–O"}, {"frequency_cm-1": 348, "symmetry": "Bg", "allowed_in": "Raman", "gruneisen_parameter": 0.96, "slope_cm-1_per_GPa": 3.6, "kinetic_energy_and_motion": "O 86%; stretches Y–O"}, {"frequency_cm-1": 348, "symmetry": "Ag", "allowed_in": "Raman", "gruneisen_parameter": 0.21, "slope_cm-1_per_GPa": 0.8, "kinetic_energy_and_motion": "O 90%; stretches Y–O"}, {"frequency_cm-1": 353, "symmetry": "Bu", "allowed_in": "infrared", "gruneisen_parameter": -0.94, "slope_cm-1_per_GPa": -3.6, "kinetic_energy_and_motion": "O 87%; bends VO₄ groups"}, {"frequency_cm-1": 361, "symmetry": "Bg", "allowed_in": "Raman", "gruneisen_parameter": 1.01, "slope_cm-1_per_GPa": 3.9, "kinetic_energy_and_motion": "O 90%; stretches Y–O"}, {"frequency_cm-1": 367, "symmetry": "Au", "allowed_in": "infrared", "gruneisen_parameter": 0.21, "slope_cm-1_per_GPa": 0.8, "kinetic_energy_and_motion": "O 85%; stretches Y–O"}, {"frequency_cm-1": 372, "symmetry": "Ag", "allowed_in": "Raman", "gruneisen_parameter": 0.6, "slope_cm-1_per_GPa": 2.4, "kinetic_energy_and_motion": "O 89%; stretches Y–O"}, {"frequency_cm-1": 380, "symmetry": "Bg", "allowed_in": "Raman", "gruneisen_parameter": 0.72, "slope_cm-1_per_GPa": 2.9, "kinetic_energy_and_motion": "O 83%; bends VO₄ groups"}, {"frequency_cm-1": 382, "symmetry": "Bu", "allowed_in": "infrared", "gruneisen_parameter": 0.82, "slope_cm-1_per_GPa": 3.4, "kinetic_energy_and_motion": "O 75%, V 22%; bends VO₄ groups"}, {"frequency_cm-1": 388, "symmetry": "Au", "allowed_in": "infrared", "gruneisen_parameter": 0.5, "slope_cm-1_per_GPa": 2.1, "kinetic_energy_and_motion": "O 96%; stretches Y–O"}, {"frequency_cm-1": 389, "symmetry": "Ag", "allowed_in": "Raman", "gruneisen_parameter": 1.21, "slope_cm-1_per_GPa": 5.1, "kinetic_energy_and_motion": "O 89%; stretches Y–O"}, {"frequency_cm-1": 421, "symmetry": "Au", "allowed_in": "infrared", "gruneisen_parameter": 0.58, "slope_cm-1_per_GPa": 2.6, "kinetic_energy_and_motion": "O 85%; bends VO₄ groups"}, {"frequency_cm-1": 424, "symmetry": "Bu", "allowed_in": "infrared", "gruneisen_parameter": 0.51, "slope_cm-1_per_GPa": 2.3, "kinetic_energy_and_motion": "O 88%; bends VO₄ groups"}, {"frequency_cm-1": 425, "symmetry": "Ag", "allowed_in": "Raman", "gruneisen_parameter": 1.4, "slope_cm-1_per_GPa": 6.4, "kinetic_energy_and_motion": "O 92%; bends VO₄ groups"}, {"frequency_cm-1": 426, "symmetry": "Bg", "allowed_in": "Raman", "gruneisen_parameter": 0.94, "slope_cm-1_per_GPa": 4.3, "kinetic_energy_and_motion": "O 90%; bends VO₄ groups"}, {"frequency_cm-1": 437, "symmetry": "Ag", "allowed_in": "Raman", "gruneisen_parameter": 0.96, "slope_cm-1_per_GPa": 4.5, "kinetic_energy_and_motion": "O 89%; bends VO₄ groups"}, {"frequency_cm-1": 444, "symmetry": "Bu", "allowed_in": "infrared", "gruneisen_parameter": 0.82, "slope_cm-1_per_GPa": 3.9, "kinetic_energy_and_motion": "O 95%; stretches Y–O"}, {"frequency_cm-1": 452, "symmetry": "Bg", "allowed_in": "Raman", "gruneisen_parameter": 0.99, "slope_cm-1_per_GPa": 4.8, "kinetic_energy_and_motion": "O 85%; bends VO₄ groups"}, {"frequency_cm-1": 478, "symmetry": "Au", "allowed_in": "infrared", "gruneisen_parameter": 0.91, "slope_cm-1_per_GPa": 4.7, "kinetic_energy_and_motion": "O 90%; bends VO₄ groups"}, {"frequency_cm-1": 509, "symmetry": "Bu", "allowed_in": "infrared", "gruneisen_parameter": 0.89, "slope_cm-1_per_GPa": 4.8, "kinetic_energy_and_motion": "O 89%; stretches Y–O"}, {"frequency_cm-1": 536, "symmetry": "Bg", "allowed_in": "Raman", "gruneisen_parameter": 1.2, "slope_cm-1_per_GPa": 6.9, "kinetic_energy_and_motion": "O 93%; stretches Y–O"}, {"frequency_cm-1": 550, "symmetry": "Au", "allowed_in": "infrared", "gruneisen_parameter": 0.81, "slope_cm-1_per_GPa": 4.8, "kinetic_energy_and_motion": "O 89%; stretches Y–O"}, {"frequency_cm-1": 570, "symmetry": "Ag", "allowed_in": "Raman", "gruneisen_parameter": 0.81, "slope_cm-1_per_GPa": 5.0, "kinetic_energy_and_motion": "O 96%; stretches Y–O"}, {"frequency_cm-1": 596, "symmetry": "Bu", "allowed_in": "infrared", "gruneisen_parameter": -0.12, "slope_cm-1_per_GPa": -0.7, "kinetic_energy_and_motion": "O 80%, V 20%; stretches V–O antisymmetrically"}, {"frequency_cm-1": 618, "symmetry": "Au", "allowed_in": "infrared", "gruneisen_parameter": -0.33, "slope_cm-1_per_GPa": -2.2, "kinetic_energy_and_motion": "O 77%, V 22%; stretches V–O antisymmetrically"}, {"frequency_cm-1": 667, "symmetry": "Bg", "allowed_in": "Raman", "gruneisen_parameter": 0.9, "slope_cm-1_per_GPa": 6.5, "kinetic_energy_and_motion": "O 80%, V 20%; stretches V–O antisymmetrically"}, {"frequency_cm-1": 679, "symmetry": "Bu", "allowed_in": "infrared", "gruneisen_parameter": 0.98, "slope_cm-1_per_GPa": 7.2, "kinetic_energy_and_motion": "O 77%, V 22%; stretches V–O antisymmetrically"}, {"frequency_cm-1": 685, "symmetry": "Ag", "allowed_in": "Raman", "gruneisen_parameter": 0.98, "slope_cm-1_per_GPa": 7.2, "kinetic_energy_and_motion": "O 79%, V 21%; stretches V–O antisymmetrically"}, {"frequency_cm-1": 700, "symmetry": "Ag", "allowed_in": "Raman", "gruneisen_parameter": -0.64, "slope_cm-1_per_GPa": -4.8, "kinetic_energy_and_motion": "O 83%, V 16%; stretches V–O antisymmetrically"}, {"frequency_cm-1": 714, "symmetry": "Au", "allowed_in": "infrared", "gruneisen_parameter": 0.83, "slope_cm-1_per_GPa": 6.3, "kinetic_energy_and_motion": "O 82%, V 17%; stretches V–O antisymmetrically"}, {"frequency_cm-1": 730, "symmetry": "Bg", "allowed_in": "Raman", "gruneisen_parameter": -0.5, "slope_cm-1_per_GPa": -3.9, "kinetic_energy_and_motion": "O 80%, V 19%; stretches V–O antisymmetrically"}, {"frequency_cm-1": 738, "symmetry": "Au", "allowed_in": "infrared", "gruneisen_parameter": 1.08, "slope_cm-1_per_GPa": 8.5, "kinetic_energy_and_motion": "O 68%, V 31%; stretches V–O antisymmetrically"}, {"frequency_cm-1": 740, "symmetry": "Ag", "allowed_in": "Raman", "gruneisen_parameter": 0.92, "slope_cm-1_per_GPa": 7.3, "kinetic_energy_and_motion": "O 71%, V 29%; stretches V–O antisymmetrically"}, {"frequency_cm-1": 758, "symmetry": "Bu", "allowed_in": "infrared", "gruneisen_parameter": 0.59, "slope_cm-1_per_GPa": 4.8, "kinetic_energy_and_motion": "O 76%, V 23%; stretches V–O antisymmetrically"}, {"frequency_cm-1": 793, "symmetry": "Bu", "allowed_in": "infrared", "gruneisen_parameter": 0.72, "slope_cm-1_per_GPa": 6.1, "kinetic_energy_and_motion": "O 96%; stretches V–O"}, {"frequency_cm-1": 798, "symmetry": "Au", "allowed_in": "infrared", "gruneisen_parameter": 0.47, "slope_cm-1_per_GPa": 4.0, "kinetic_energy_and_motion": "O 99%; stretches V–O symmetrically"}, {"frequency_cm-1": 806, "symmetry": "Bg", "allowed_in": "Raman", "gruneisen_parameter": 0.3, "slope_cm-1_per_GPa": 2.6, "kinetic_energy_and_motion": "O 99%; stretches V–O symmetrically"}, {"frequency_cm-1": 811, "symmetry": "Ag", "allowed_in": "Raman", "gruneisen_parameter": 0.21, "slope_cm-1_per_GPa": 1.8, "kinetic_energy_and_motion": "O 98%; stretches V–O symmetrically"}, {"frequency_cm-1": 813, "symmetry": "Bg", "allowed_in": "Raman", "gruneisen_parameter": 0.62, "slope_cm-1_per_GPa": 5.4, "kinetic_energy_and_motion": "O 73%, V 26%; stretches V–O antisymmetrically"}], "bulk_modulus_GPa": 93, "percent_change_of_axes_for_1_percent_of_volume": {"a": 0.14, "b": 0.46, "c": 0.39}}, "structure": {"cell": {"a": 15.083, "b": 6.828, "c": 10.261, "beta": 121.76}, "sites": [["Y", "8f", 0.0326, 0.2396, 0.4558], ["Y", "8f", 0.1339, 0.1418, 0.8328], ["V", "8f", 0.1856, 0.4037, 0.3102], ["O", "8f", 0.0202, 0.1036, 0.903], ["O", "8f", 0.0781, 0.515, 0.1473], ["O", "8f", 0.1115, 0.191, 0.3084], ["O", "8f", 0.194, 0.1595, 0.6675], ["O", "8f", 0.2064, 0.4299, 0.9577]], "relaxed_in": "r²SCAN+U (U = 1 eV on V)", "starting_structure": "a calculated one from the Materials Project"}, "ground_state": {"method": "r²SCAN+U", "program": "dft", "energy_above_hull_meV_per_atom": 68, "magnetic_order": "ferromagnetic", "kind_of_order_is_decided_in_this_method": false}, "notes_on_the_results": {"notes": ["The lines at 74 and 110 cm⁻¹ move too unevenly on the two sides to have a single slope. Squeezing and stretching give Grüneisen parameters of 5.38 and 2.32 at 74 cm⁻¹; 1.45 and −0.18 at 110 cm⁻¹. Any other figure for such a line is the mean of the two sides', and counts as no value.", "A separate calculation of its harmonic spectrum, by frozen waves, found no imaginary mode at its own wavevectors.", "The remaining notes are on the crystal's structure and ground state.", "The magnetic order is undecided, since the lowest states are too close to rank with confidence.", "The gap depends on the order: in r²SCAN+U and on the same k-points, another state, with opposed spins and no net moment, has a gap that is 0.10 eV wider."]}, "run_times": {"this_property": ["r²SCAN+U relaxation in a fixed cell, 7 runs (32 atoms, 96 k-points, spin-polarised): from 34 s (1 step) to 2.4 min (6 steps) on 16 vCPUs (AMD EPYC), summing to 13 min.", "r²SCAN+U finite-difference Γ-point phonons with their ground state, 3 runs (32 atoms, 60 k-points, spin-polarised): 43 to 58 min each on 16 vCPUs (AMD EPYC), summing to 2.6 h.", "Together these used 46 vCPU-hours."]}}